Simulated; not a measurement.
{"material": "Cr on AlGaN₂(000-1)", "family": "contacts to nitride semiconductors", "design": {"semiconductor": "AlGaN2", "face": "(000-1)", "contact": "Cr"}, "name": "Cr on AlGaN₂(000-1)", "semiconductor": "AlGaN2", "semiconductor_face": "(000-1)", "contact": "Cr", "contact_structure": "bcc", "contact_space_group": "Im-3m", "spin": "none, so any magnetic order is left out", "terminating_element": null, "segregated_element": null, "method": "Periodic cells of alternating semiconductor and contact, each with two interfaces and its own orientation of the contact, which takes the strain. The learned potential PET-MAD chose each cell's endings and arrangement. Our DFT code then relaxed all but the semiconductor's middle in r²SCAN (PAW, 480 eV). A barrier joins r²SCAN's Fermi level to the bulk's HSE06 band edges through the electrostatic potential in that middle, with spin–orbit coupling in the valence edge. It is the named face's, and the interface energy is the mean of that face's and the opposite one's. The interface energy is against the bulk semiconductor and the strained contact, whose strain energy is the learned potential's, at the chemical potentials given, which are in the middle of any range that is left free, and against the pure element for any added atoms. That with no reservoir has each cell at the potentials that favour it least, of those that the two crystals allow with the difference between the two mixed elements held as given. A relaxation has settled once its forces are under 0.12 eV/Å and the next step promises under 0.03 eV, or once they are under 0.35 eV/Å and two steps have gained under 0.03 eV.", "check_against_measurements": {"summary": "This method failed its comparison with measurements on such contacts. Against published electron barriers of 13 contacts on GaN and AlN, it was 1.16 eV off (root mean square), though studies of n-type and p-type layers differ by more than that among themselves. Within one study, the difference between two contacts was 1.00 eV off, which is worse than the 0.42 eV of predicting none. AlGaN₂, BN, most compounds and interface energies are unchecked. That comparison came before the search was made to favour stoichiometric faces, and a rerun of most of its cases was still worse than predicting none. The calculated gaps of GaN and AlN are 3.15 and 5.61 eV, against a measured 3.43 (Liu et al., MRS Proceedings) and 6.02 (Physical Review B 82, 075208, 2010). So these values are this method's, and aren't known to be a real contact's.", "properties": {}}, "notes": ["across this face the ordered alloy is a stack of pure planes, and each face is tried with only three of its four endings, so which parent compound's layer the contact meets, and a surplus of up to a plane, needn't be a preference", "on this polar face the barrier is rough, as the potential's slope in the semiconductor's middle is followed in a straight line to the face", "every interface is clean and at 0 K; the search lets the outer 3 to 4 Å of each crystal mix, which for a reactive metal can take up most or all of the contact, as that may be only 11 Å thick", "the search is short and can miss the lowest arrangement, and the barriers have no image lowering or band bending", "the k-mesh is shifted to leave out the zone's centre, so states at a band's very edge aren't sampled; a negative barrier means that the Fermi level lies in the band, and its size is rough", "VASP supplied the band edges' small steps from the k-mesh to the true extrema, and the spin–orbit shift", "the two mixed elements' chemical potentials differ as the energies of formation of AlN and GaN do, or as nearly as the contact allows", "in choosing the cells, any more or less N than a stoichiometric face has was priced at whichever end of the semiconductor's range of chemical potentials favours it least", "AlGaN₂ is an ordered crystal, which stands for the alloy with equal parts", "the search could add or remove outer atoms, so the element that meets the contact needn't be the one that usually ends this face"], "caution": "Some of these results are doubtful; see the notes after them.", "electron_barrier_eV": 1.51, "hole_barrier_eV": 2.67, "hse06_band_gap_eV": 4.18, "interface_energy_J_per_m2": 1.64, "interface_energy_with_no_reservoir_J_per_m2": 2.27, "values_are": "means over the cells", "cells_without_a_result": 0, "barrier_standard_error_eV": 0.14, "barrier_standard_error_is": "from the 0.27 eV by which such a contact's cells usually scatter", "chemical_potentials_against_the_elements_eV": {"Al": -2.6, "Ga": -0.65, "N": -0.65, "Cr": 0.0}, "cells": [{"contact_face": "(110)", "contact_strains_percent": [3.2, -2.2], "area_angstrom2": 68.5, "formula": "Al32Cr84Ga32N71", "electron_barrier_eV": 1.19, "hole_barrier_eV": 3.0, "interface_energy_J_per_m2": 1.87, "rough_electron_barrier_at_the_opposite_face_eV": 2.12, "k_mesh": [4, 4, 1], "largest_force_eV_per_angstrom": 0.089, "relaxation_settled": true, "thickest_mixed_layer_angstrom": 0.0, "contact_atoms": 84, "contact_atoms_over_3.6_angstrom_from_the_semiconductors": 52, "structure_from_the_learned_potential": {"lattice_angstrom": [[-3.145, 5.448, 0.0], [-7.864, -8.172, 0.0], [3.964, 1.198, 35.288]], "species": ["Cr", "Cr", "Cr", "Cr", "Cr", "Cr", "Cr", "Cr", "Cr", "Cr", "Cr", "Cr", "Cr", "Cr", "Cr", "Cr", "Cr", "Cr", "Cr", "Cr", "Cr", "Cr", "Cr", "Cr", "N", "N", "N", "N", "N", "N", "N", "Ga", "Ga", "Ga", "Ga", "Ga", "Ga", "Ga", "Ga", "N", "N", "N", "N", "N", "N", "N", "N", "Al", "Al", "Al", "Al", "Al", "Al", "Al", "Al", "N", "N", "N", "N", "N", "N", "N", "N", "Ga", "Ga", "Ga", "Ga", "Ga", "Ga", "Ga", "Ga", "N", "N", "N", "N", "N", "N", "N", "N", "Al", "Al", "Al", "Al", "Al", "Al", "Al", "Al", "N", "N", "N", "N", "N", "N", "N", "N", "Ga", "Ga", "Ga", "Ga", "Ga", "Ga", "Ga", "Ga", "N", "N", "N", "N", "N", "N", "N", "N", "Al", "Al", "Al", "Al", "Al", "Al", "Al", "Al", "N", "N", "N", "N", "N", "N", "N", "N", "Ga", "Ga", "Ga", "Ga", "Ga", "Ga", "Ga", "Ga", "N", "N", "N", "N", "N", "N", "N", "N", "Al", "Al", "Al", "Al", "Al", "Al", "Al", "Al", "N", "N", "N", "N", "N", "N", "N", "N", "Cr", "Cr", "Cr", "Cr", "Cr", "Cr", "Cr", "Cr", "Cr", "Cr", "Cr", "Cr", "Cr", "Cr", "Cr", "Cr", "Cr", "Cr", "Cr", "Cr", "Cr", "Cr", "Cr", "Cr", "Cr", "Cr", "Cr", "Cr", "Cr", "Cr", "Cr", "Cr", "Cr", "Cr", "Cr", "Cr", "Cr", "Cr", "Cr", "Cr", "Cr", "Cr", "Cr", "Cr", "Cr", "Cr", "Cr", "Cr", "Cr", "Cr", "Cr", "Cr", "Cr", "Cr", "Cr", "Cr", "Cr", "Cr", "Cr", "Cr"], "cartesian_positions_angstrom": [[-6.103, -1.131, -13.037], [-8.094, -3.163, -13.01], [-1.804, 0.541, -12.978], [-7.68, -5.588, -12.964], [-4.108, 0.956, -12.971], [-5.707, -3.585, -12.979], [-8.476, -0.596, -12.967], [-3.764, -1.545, -12.945], [-10.464, -2.657, -12.919], [-2.173, 3.002, -12.893], [-6.49, 1.415, -12.889], [-4.545, 3.468, -12.824], [-9.403, -1.707, -11.034], [-7.179, -2.136, -11.084], [-5.168, -0.097, -11.016], [-8.405, -6.478, -10.908], [-7.419, 0.251, -10.98], [-6.637, -4.505, -10.912], [-5.488, 2.35, -10.927], [-3.708, 4.668, -10.907], [-9.161, -4.069, -10.861], [-2.926, -0.606, -10.89], [-3.036, 1.902, -10.862], [-4.805, -2.576, -10.85], [-1.716, 0.579, -9.944], [-6.134, -1.274, -9.851], [-2.828, 3.516, -9.818], [-4.514, 1.17, -9.809], [-7.98, -5.019, -9.766], [-5.158, -4.163, -9.767], [-3.279, -2.032, -9.754], [-1.577, 0.844, -7.959], [-6.29, -1.731, -7.932], [-7.855, -4.617, -7.882], [-3.102, 3.6, -7.899], [-4.78, -4.475, -7.89], [-4.706, 0.949, -7.894], [-3.167, -1.83, -7.849], [-9.41, -1.858, -8.146], [-7.847, -2.744, -7.363], [-3.104, 5.44, -7.335], [-6.318, 0.087, -7.279], [-3.157, -0.006, -7.259], [-6.27, -5.529, -7.295], [-4.704, 2.759, -7.248], [-1.568, 2.648, -7.251], [-4.768, -2.675, -7.221], [-7.865, -2.726, -5.415], [-6.302, 0.027, -5.374], [-4.71, 2.736, -5.356], [-6.284, -5.48, -5.389], [-4.74, -2.707, -5.345], [-3.142, 0.001, -5.363], [-9.429, -5.473, -5.366], [0.02, -0.002, -5.407], [-9.428, -1.834, -4.816], [-4.734, -4.533, -4.81], [-3.15, -1.816, -4.802], [-7.854, -4.545, -4.837], [-6.314, -1.797, -4.818], [-4.718, 0.913, -4.809], [-3.131, 3.633, -4.815], [-1.559, 0.888, -4.81], [-9.436, -1.816, -2.846], [-4.718, -4.54, -2.846], [-3.145, -1.816, -2.846], [-7.864, -4.54, -2.846], [-6.291, -1.816, -2.846], [-4.718, 0.908, -2.846], [-3.145, 3.632, -2.846], [-1.573, 0.908, -2.846], [-7.864, -2.724, -2.178], [-6.291, 0.0, -2.178], [-4.718, 2.724, -2.178], [-6.291, -5.448, -2.178], [-4.718, -2.724, -2.178], [-3.145, 0.0, -2.178], [-9.436, -5.448, -2.178], [0.0, 0.0, -2.178], [-7.864, -2.724, -0.286], [-6.291, 0.0, -0.286], [-4.718, 2.724, -0.286], [-6.291, -5.448, -0.286], [-4.718, -2.724, -0.286], [-3.145, 0.0, -0.286], [-9.436, -5.448, -0.286], [0.0, 0.0, -0.286], [-9.436, -1.816, 0.286], [-4.718, -4.54, 0.286], [-3.145, -1.816, 0.286], [-7.864, -4.54, 0.286], [-6.291, -1.816, 0.286], [-4.718, 0.908, 0.286], [-3.145, 3.632, 0.286], [-1.573, 0.908, 0.286], [-9.436, -1.816, 2.252], [-4.718, -4.54, 2.252], [-3.145, -1.816, 2.252], [-7.864, -4.54, 2.252], [-6.291, -1.816, 2.252], [-4.718, 0.908, 2.252], [-3.145, 3.632, 2.252], [-1.573, 0.908, 2.252], [-7.864, -2.724, 2.919], [-6.291, 0.0, 2.919], [-4.718, 2.724, 2.919], [-6.291, -5.448, 2.919], [-4.718, -2.724, 2.919], [-3.145, 0.0, 2.919], [-9.436, -5.448, 2.919], [0.0, 0.0, 2.919], [-7.864, -2.72, 4.799], [-6.29, 0.002, 4.799], [-4.718, 2.722, 4.797], [-6.288, -5.45, 4.801], [-4.715, -2.722, 4.804], [-3.144, 0.0, 4.801], [-9.434, -5.45, 4.799], [0.002, 0.003, 4.804], [-9.432, -1.815, 5.404], [-4.715, -4.54, 5.403], [-3.141, -1.817, 5.402], [-7.86, -4.536, 5.384], [-6.289, -1.811, 5.399], [-4.723, 0.905, 5.407], [-3.149, 3.628, 5.378], [-1.578, 0.905, 5.393], [-3.145, 3.63, 7.311], [-7.855, -4.53, 7.321], [-6.291, -1.807, 7.338], [-4.728, -4.539, 7.346], [-3.13, -1.813, 7.345], [-4.725, 0.904, 7.353], [-1.582, 0.903, 7.342], [-9.432, -1.814, 7.36], [-9.435, -5.434, 7.982], [-3.153, 5.432, 7.991], [-4.715, -2.712, 8.02], [-6.297, -5.432, 8.034], [-7.836, -2.723, 8.045], [-4.703, 2.714, 8.053], [-3.171, -0.005, 8.057], [-6.301, -0.001, 8.082], [-9.42, -5.466, 9.834], [-4.67, -2.69, 9.858], [-10.999, -2.735, 9.865], [-7.876, -2.759, 9.913], [-6.327, -5.446, 9.914], [-4.65, 2.759, 9.916], [-6.354, 0.043, 9.936], [-3.123, -0.008, 9.928], [-9.438, -1.83, 10.347], [-1.563, 0.924, 10.355], [-3.087, -1.843, 10.5], [-4.777, -4.472, 10.526], [-3.07, 3.64, 10.533], [-7.91, -4.553, 10.556], [-4.772, 0.928, 10.646], [-6.24, -1.836, 10.683], [-5.811, 2.074, 12.254], [-9.76, -1.88, 12.272], [-1.182, 1.009, 12.29], [-5.414, -0.475, 12.276], [-9.404, -4.479, 12.309], [-5.22, -3.011, 12.342], [-3.547, 1.437, 12.352], [-7.855, 0.13, 12.404], [-3.847, 4.129, 12.411], [-3.152, -1.052, 12.429], [-7.148, -4.986, 12.47], [-7.392, -2.288, 12.5], [-6.848, 1.025, 14.268], [-2.504, 2.602, 14.28], [-4.864, 3.025, 14.286], [-4.113, -1.944, 14.291], [-10.802, -3.062, 14.311], [-8.047, -5.992, 14.315], [-8.476, -3.463, 14.318], [-4.47, 0.576, 14.312], [-6.098, -3.938, 14.336], [-6.494, -1.451, 14.349], [-2.132, 0.106, 14.349], [-8.857, -0.984, 14.394], [-7.855, 0.023, 16.348], [-7.461, -2.484, 16.353], [-7.077, -4.969, 16.351], [-9.821, -2.024, 16.343], [-9.424, -4.532, 16.324], [-1.166, 1.135, 16.33], [-3.905, 4.078, 16.325], [-3.518, 1.591, 16.318], [-3.122, -0.921, 16.32], [-5.876, 2.045, 16.321], [-5.485, -0.442, 16.338], [-5.097, -2.947, 16.334], [-8.839, -1.01, 18.352], [-8.445, -3.508, 18.346], [-8.046, -6.008, 18.345], [-2.932, 5.109, 18.335], [-2.536, 2.612, 18.329], [-2.14, 0.113, 18.322], [-4.898, 3.062, 18.324], [-4.502, 0.565, 18.317], [-4.114, -1.928, 18.324], [-6.874, 1.032, 18.333], [-6.477, -1.466, 18.34], [-6.085, -3.962, 18.346], [-9.803, -2.052, 20.36], [-9.421, -4.537, 20.349], [-1.165, 1.141, 20.332], [-3.899, 4.064, 20.33], [-3.522, 1.589, 20.323], [-3.131, -0.908, 20.324], [-5.878, 2.042, 20.306], [-5.5, -0.446, 20.321], [-5.11, -2.938, 20.35], [-7.861, 0.01, 20.355], [-7.456, -2.498, 20.365], [-7.085, -4.971, 20.362]]}, "structure_relaxed_in_r2scan": {"lattice_angstrom": [[-3.145, 5.448, 0.0], [-7.864, -8.172, 0.0], [3.991, 1.205, 35.299]], "species": ["Cr", "Cr", "Cr", "Cr", "Cr", "Cr", "Cr", "Cr", "Cr", "Cr", "Cr", "Cr", "Cr", "Cr", "Cr", "Cr", "Cr", "Cr", "Cr", "Cr", "Cr", "Cr", "Cr", "Cr", "N", "N", "N", "N", "N", "N", "N", "Ga", "Ga", "Ga", "Ga", "Ga", "Ga", "Ga", "Ga", "N", "N", "N", "N", "N", "N", "N", "N", "Al", "Al", "Al", "Al", "Al", "Al", "Al", "Al", "N", "N", "N", "N", "N", "N", "N", "N", "Ga", "Ga", "Ga", "Ga", "Ga", "Ga", "Ga", "Ga", "N", "N", "N", "N", "N", "N", "N", "N", "Al", "Al", "Al", "Al", "Al", "Al", "Al", "Al", "N", "N", "N", "N", "N", "N", "N", "N", "Ga", "Ga", "Ga", "Ga", "Ga", "Ga", "Ga", "Ga", "N", "N", "N", "N", "N", "N", "N", "N", "Al", "Al", "Al", "Al", "Al", "Al", "Al", "Al", "N", "N", "N", "N", "N", "N", "N", "N", "Ga", "Ga", "Ga", "Ga", "Ga", "Ga", "Ga", "Ga", "N", "N", "N", "N", "N", "N", "N", "N", "Al", "Al", "Al", "Al", "Al", "Al", "Al", "Al", "N", "N", "N", "N", "N", "N", "N", "N", "Cr", "Cr", "Cr", "Cr", "Cr", "Cr", "Cr", "Cr", "Cr", "Cr", "Cr", "Cr", "Cr", "Cr", "Cr", "Cr", "Cr", "Cr", "Cr", "Cr", "Cr", "Cr", "Cr", "Cr", "Cr", "Cr", "Cr", "Cr", "Cr", "Cr", "Cr", "Cr", "Cr", "Cr", "Cr", "Cr", "Cr", "Cr", "Cr", "Cr", "Cr", "Cr", "Cr", "Cr", "Cr", "Cr", "Cr", "Cr", "Cr", "Cr", "Cr", "Cr", "Cr", "Cr", "Cr", "Cr", "Cr", "Cr", "Cr", "Cr"], "cartesian_positions_angstrom": [[-6.135, -1.132, -13.04], [-8.118, -3.143, -13.024], [-1.827, 0.537, -12.983], [-7.706, -5.59, -12.97], [-4.146, 0.944, -12.989], [-5.735, -3.585, -12.987], [-8.507, -0.604, -12.973], [-3.798, -1.542, -12.961], [-10.476, -2.645, -12.93], [-2.2, 3.005, -12.92], [-6.514, 1.408, -12.939], [-4.556, 3.464, -12.905], [-9.424, -1.697, -11.022], [-7.193, -2.111, -11.064], [-5.18, -0.089, -10.997], [-8.45, -6.47, -10.89], [-7.467, 0.274, -11.031], [-6.664, -4.461, -10.948], [-5.503, 2.369, -11.005], [-3.727, 4.662, -10.947], [-9.178, -4.051, -10.896], [-2.881, -0.576, -10.921], [-3.105, 1.933, -10.857], [-4.763, -2.56, -10.874], [-1.718, 0.586, -9.89], [-6.094, -1.308, -9.839], [-2.81, 3.54, -9.826], [-4.558, 1.189, -9.799], [-7.985, -5.04, -9.776], [-5.202, -4.151, -9.783], [-3.242, -2.004, -9.778], [-1.57, 0.843, -7.934], [-6.296, -1.737, -7.936], [-7.846, -4.62, -7.891], [-3.096, 3.611, -7.903], [-4.792, -4.474, -7.908], [-4.711, 0.956, -7.894], [-3.165, -1.825, -7.866], [-9.402, -1.855, -8.214], [-7.842, -2.754, -7.355], [-3.1, 5.439, -7.318], [-6.325, 0.087, -7.282], [-3.165, -0.004, -7.251], [-6.269, -5.525, -7.287], [-4.702, 2.766, -7.245], [-1.566, 2.653, -7.246], [-4.76, -2.672, -7.225], [-7.868, -2.727, -5.431], [-6.306, 0.027, -5.383], [-4.711, 2.738, -5.361], [-6.286, -5.48, -5.4], [-4.74, -2.709, -5.354], [-3.146, 0.001, -5.366], [-9.429, -5.47, -5.367], [0.026, -0.001, -5.414], [-9.426, -1.831, -4.804], [-4.735, -4.532, -4.8], [-3.15, -1.816, -4.792], [-7.855, -4.546, -4.82], [-6.313, -1.796, -4.809], [-4.721, 0.915, -4.8], [-3.132, 3.632, -4.802], [-1.56, 0.888, -4.801], [-9.436, -1.816, -2.846], [-4.718, -4.54, -2.846], [-3.145, -1.816, -2.846], [-7.864, -4.54, -2.846], [-6.291, -1.816, -2.846], [-4.718, 0.908, -2.846], [-3.145, 3.632, -2.846], [-1.573, 0.908, -2.846], [-7.864, -2.724, -2.178], [-6.291, 0.0, -2.178], [-4.718, 2.724, -2.178], [-6.291, -5.448, -2.178], [-4.718, -2.724, -2.178], [-3.145, 0.0, -2.178], [-9.436, -5.448, -2.178], [0.0, 0.0, -2.178], [-7.864, -2.724, -0.286], [-6.291, 0.0, -0.286], [-4.718, 2.724, -0.286], [-6.291, -5.448, -0.286], [-4.718, -2.724, -0.286], [-3.145, 0.0, -0.286], [-9.436, -5.448, -0.286], [0.0, 0.0, -0.286], [-9.436, -1.816, 0.286], [-4.718, -4.54, 0.286], [-3.145, -1.816, 0.286], [-7.864, -4.54, 0.286], [-6.291, -1.816, 0.286], [-4.718, 0.908, 0.286], [-3.145, 3.632, 0.286], [-1.573, 0.908, 0.286], [-9.436, -1.816, 2.252], [-4.718, -4.54, 2.252], [-3.145, -1.816, 2.252], [-7.864, -4.54, 2.252], [-6.291, -1.816, 2.252], [-4.718, 0.908, 2.252], [-3.145, 3.632, 2.252], [-1.573, 0.908, 2.252], [-7.864, -2.724, 2.919], [-6.291, 0.0, 2.919], [-4.718, 2.724, 2.919], [-6.291, -5.448, 2.919], [-4.718, -2.724, 2.919], [-3.145, 0.0, 2.919], [-9.436, -5.448, 2.919], [0.0, 0.0, 2.919], [-7.865, -2.723, 4.806], [-6.292, 0.001, 4.807], [-4.721, 2.722, 4.806], [-6.288, -5.451, 4.81], [-4.716, -2.724, 4.813], [-3.147, -0.0, 4.81], [-9.437, -5.45, 4.807], [-0.001, 0.001, 4.812], [-9.433, -1.818, 5.392], [-4.714, -4.541, 5.4], [-3.144, -1.816, 5.399], [-7.861, -4.538, 5.378], [-6.29, -1.812, 5.393], [-4.725, 0.905, 5.4], [-3.152, 3.626, 5.373], [-1.58, 0.906, 5.386], [-3.15, 3.628, 7.322], [-7.854, -4.536, 7.33], [-6.292, -1.811, 7.345], [-4.723, -4.545, 7.36], [-3.136, -1.81, 7.359], [-4.727, 0.904, 7.357], [-1.581, 0.908, 7.347], [-9.43, -1.822, 7.36], [-9.436, -5.433, 7.969], [-3.154, 5.435, 7.969], [-4.718, -2.716, 8.008], [-6.295, -5.446, 8.008], [-7.839, -2.728, 8.026], [-4.712, 2.714, 8.035], [-3.165, 0.004, 8.036], [-6.293, -0.007, 8.067], [-9.424, -5.462, 9.848], [-4.693, -2.703, 9.872], [-11.005, -2.743, 9.865], [-7.87, -2.768, 9.924], [-6.322, -5.468, 9.911], [-4.672, 2.75, 9.929], [-6.326, 0.023, 9.954], [-3.127, 0.01, 9.935], [-9.443, -1.849, 10.347], [-1.551, 0.926, 10.35], [-3.121, -1.826, 10.474], [-4.76, -4.503, 10.477], [-3.101, 3.637, 10.486], [-7.894, -4.566, 10.514], [-4.749, 0.931, 10.636], [-6.257, -1.852, 10.674], [-5.84, 2.038, 12.298], [-9.748, -1.897, 12.303], [-1.219, 1.025, 12.318], [-5.473, -0.475, 12.344], [-9.4, -4.478, 12.371], [-5.196, -2.978, 12.411], [-3.54, 1.401, 12.428], [-7.906, 0.161, 12.374], [-3.85, 4.07, 12.399], [-3.084, -1.101, 12.43], [-7.157, -4.954, 12.473], [-7.442, -2.266, 12.537], [-6.864, 1.03, 14.315], [-2.52, 2.601, 14.32], [-4.875, 3.024, 14.318], [-4.112, -1.946, 14.325], [-10.804, -3.055, 14.322], [-8.056, -6.002, 14.331], [-8.479, -3.464, 14.35], [-4.477, 0.554, 14.33], [-6.104, -3.935, 14.35], [-6.498, -1.426, 14.373], [-2.119, 0.083, 14.368], [-8.872, -0.964, 14.407], [-7.864, 0.027, 16.352], [-7.468, -2.476, 16.362], [-7.09, -4.965, 16.36], [-9.826, -2.015, 16.348], [-9.43, -4.529, 16.33], [-1.169, 1.129, 16.337], [-3.903, 4.082, 16.333], [-3.518, 1.588, 16.336], [-3.121, -0.917, 16.331], [-5.874, 2.042, 16.324], [-5.488, -0.444, 16.346], [-5.107, -2.937, 16.341], [-8.841, -1.006, 18.347], [-8.448, -3.502, 18.352], [-8.048, -5.996, 18.346], [-2.936, 5.108, 18.337], [-2.535, 2.612, 18.33], [-2.143, 0.117, 18.321], [-4.902, 3.065, 18.329], [-4.502, 0.568, 18.327], [-4.117, -1.924, 18.327], [-6.877, 1.035, 18.333], [-6.482, -1.46, 18.344], [-6.084, -3.957, 18.349], [-9.807, -2.043, 20.341], [-9.424, -4.526, 20.346], [-1.158, 1.143, 20.327], [-3.903, 4.079, 20.318], [-3.52, 1.594, 20.32], [-3.139, -0.902, 20.322], [-5.877, 2.047, 20.306], [-5.499, -0.434, 20.315], [-5.111, -2.93, 20.346], [-7.853, 0.014, 20.346], [-7.458, -2.487, 20.35], [-7.072, -4.972, 20.346]]}}, {"contact_face": "(110)", "contact_strains_percent": [3.5, -2.4], "area_angstrom2": 51.4, "formula": "Al24Cr62Ga24N56", "electron_barrier_eV": 1.62, "hole_barrier_eV": 2.57, "interface_energy_J_per_m2": 1.43, "rough_electron_barrier_at_the_opposite_face_eV": 2.0, "k_mesh": [4, 4, 1], "largest_force_eV_per_angstrom": 0.11, "relaxation_settled": true, "thickest_mixed_layer_angstrom": 0.9, "contact_atoms": 62, "contact_atoms_over_3.6_angstrom_from_the_semiconductors": 30, "structure_from_the_learned_potential": {"lattice_angstrom": [[-3.145, 5.448, 0.0], [-6.291, -5.448, 0.0], [-3.454, 0.322, 35.37]], "species": ["Cr", "Cr", "Cr", "Cr", "Cr", "Cr", "Cr", "Cr", "Cr", "Cr", "Cr", "Cr", "Cr", "Cr", "Cr", "Cr", "Cr", "Cr", "N", "N", "N", "N", "N", "N", "Ga", "Ga", "Ga", "Ga", "Ga", "Ga", "N", "N", "N", "N", "N", "N", "Al", "Al", "Al", "Al", "Al", "Al", "N", "N", "N", "N", "N", "N", "Ga", "Ga", "Ga", "Ga", "Ga", "Ga", "N", "N", "N", "N", "N", "N", "Al", "Al", "Al", "Al", "Al", "Al", "N", "N", "N", "N", "N", "N", "Ga", "Ga", "Ga", "Ga", "Ga", "Ga", "N", "N", "N", "N", "N", "N", "Al", "Al", "Al", "Al", "Al", "Al", "N", "N", "N", "N", "N", "N", "Ga", "Ga", "Ga", "Ga", "Ga", "Ga", "N", "N", "N", "N", "N", "N", "Al", "Al", "Al", "Al", "Al", "Al", "N", "N", "N", "N", "N", "N", "Cr", "Cr", "Cr", "Cr", "Cr", "N", "Cr", "Cr", "Cr", "N", "Cr", "Cr", "Cr", "Cr", "Cr", "Cr", "Cr", "Cr", "Cr", "Cr", "Cr", "Cr", "Cr", "Cr", "Cr", "Cr", "Cr", "Cr", "Cr", "Cr", "Cr", "Cr", "Cr", "Cr", "Cr", "Cr", "Cr", "Cr", "Cr", "Cr", "Cr", "Cr", "Cr", "Cr", "Cr", "Cr"], "cartesian_positions_angstrom": [[-3.282, -2.519, -13.071], [-1.489, 1.635, -13.068], [-1.152, -0.728, -13.032], [-3.611, -0.159, -13.031], [-5.372, -4.37, -13.021], [-5.681, -1.969, -13.019], [-3.956, 2.282, -12.991], [-8.135, -1.351, -12.964], [-6.06, 0.463, -12.958], [-5.099, 1.457, -11.127], [-2.824, 3.123, -11.13], [-4.286, -3.477, -11.007], [-6.776, -2.872, -11.01], [-2.126, -1.605, -11.005], [-2.633, 0.732, -10.991], [-7.095, -0.457, -10.987], [-0.121, 0.175, -10.897], [-4.62, -1.077, -10.888], [-4.193, 0.55, -9.851], [-3.729, 4.019, -9.838], [-3.398, -2.256, -9.838], [-1.318, 1.309, -9.835], [-6.171, -1.573, -9.825], [-8.004, 0.649, -9.817], [-4.64, 0.846, -7.958], [-3.225, 3.693, -7.955], [-3.157, -1.893, -7.925], [-1.55, 0.963, -7.919], [-6.296, -1.79, -7.911], [-7.87, 0.893, -7.901], [-1.625, 2.796, -7.306], [-4.712, 2.662, -7.303], [-3.074, -0.058, -7.29], [-6.257, 0.03, -7.286], [-4.755, -2.741, -7.258], [-0.014, 0.027, -7.241], [-6.278, 0.008, -5.38], [-4.714, 2.703, -5.39], [-4.727, -2.729, -5.366], [-3.123, -0.017, -5.383], [-7.882, -2.7, -5.388], [-0.005, 0.008, -5.359], [-7.858, 0.904, -4.807], [-3.141, -1.832, -4.818], [-6.299, -1.811, -4.818], [-4.7, 0.894, -4.816], [-3.161, 3.636, -4.811], [-1.576, 0.926, -4.815], [-7.864, 0.908, -2.846], [-3.145, -1.816, -2.846], [-6.291, -1.816, -2.846], [-4.718, 0.908, -2.846], [-3.145, 3.632, -2.846], [-1.573, 0.908, -2.846], [-6.291, 0.0, -2.178], [-4.718, 2.724, -2.178], [-4.718, -2.724, -2.178], [-3.145, 0.0, -2.178], [-7.864, -2.724, -2.178], [0.0, 0.0, -2.178], [-6.291, 0.0, -0.286], [-4.718, 2.724, -0.286], [-4.718, -2.724, -0.286], [-3.145, 0.0, -0.286], [-7.864, -2.724, -0.286], [0.0, 0.0, -0.286], [-7.864, 0.908, 0.286], [-3.145, -1.816, 0.286], [-6.291, -1.816, 0.286], [-4.718, 0.908, 0.286], [-3.145, 3.632, 0.286], [-1.573, 0.908, 0.286], [-7.864, 0.908, 2.252], [-3.145, -1.816, 2.252], [-6.291, -1.816, 2.252], [-4.718, 0.908, 2.252], [-3.145, 3.632, 2.252], [-1.573, 0.908, 2.252], [-6.291, 0.0, 2.919], [-4.718, 2.724, 2.919], [-4.718, -2.724, 2.919], [-3.145, 0.0, 2.919], [-7.864, -2.724, 2.919], [0.0, 0.0, 2.919], [-6.287, 0.002, 4.802], [-4.721, 2.726, 4.804], [-4.714, -2.722, 4.805], [-3.142, -0.006, 4.81], [-7.862, -2.723, 4.804], [0.001, 0.002, 4.801], [-7.862, 0.908, 5.391], [-3.147, -1.823, 5.417], [-6.288, -1.814, 5.39], [-4.716, 0.91, 5.386], [-3.148, 3.634, 5.385], [-1.57, 0.908, 5.392], [-4.702, 0.918, 7.328], [-3.152, 3.637, 7.329], [-7.868, 0.91, 7.336], [-6.288, -1.812, 7.335], [-1.569, 0.916, 7.342], [-3.15, -1.833, 7.388], [-7.869, -2.702, 7.998], [-3.145, 0.007, 8.009], [-6.281, 0.016, 8.014], [-9.428, -0.002, 8.025], [-4.694, 2.714, 8.048], [-4.752, -2.745, 8.062], [-1.598, 2.737, 9.858], [-6.234, -0.002, 9.862], [-3.103, -0.018, 9.879], [-0.029, 0.006, 9.893], [-4.69, 2.707, 9.939], [-4.741, -2.749, 9.954], [-3.153, -1.856, 10.327], [-1.547, 0.965, 10.4], [-6.364, -1.766, 10.509], [-3.122, 3.668, 10.566], [-4.68, 0.877, 10.572], [-7.819, 0.83, 10.602], [-7.94, -0.885, 12.047], [-3.338, -1.961, 12.286], [-5.601, -1.523, 12.348], [-5.932, 1.113, 12.329], [-1.265, 1.116, 12.379], [-2.005, -0.626, 12.422], [-5.24, -3.962, 12.452], [-3.746, 0.481, 12.522], [-3.848, 3.304, 12.544], [-1.996, 2.782, 12.966], [-6.734, -2.322, 14.154], [-2.153, -0.881, 14.287], [-5.022, 2.076, 14.305], [-7.019, 0.116, 14.306], [-4.648, -0.424, 14.351], [-4.23, -2.872, 14.367], [-2.593, 1.495, 14.428], [-6.27, -4.747, 14.44], [-2.842, 3.851, 14.483], [-1.455, 2.293, 16.38], [-1.119, -0.089, 16.375], [-3.951, 2.946, 16.378], [-3.592, 0.501, 16.357], [-3.227, -1.922, 16.352], [-6.002, 1.089, 16.346], [-5.667, -1.346, 16.349], [-5.301, -3.751, 16.328], [-8.057, -0.75, 16.388], [-2.524, 1.406, 18.36], [-2.178, -1.012, 18.358], [-4.968, 2.004, 18.362], [-4.615, -0.416, 18.354], [-4.259, -2.844, 18.35], [-7.057, 0.181, 18.354], [-6.699, -2.246, 18.364], [-6.353, -4.66, 18.365], [-2.866, 3.819, 18.363], [-3.552, 0.473, 20.37], [-3.214, -1.934, 20.353], [-6.013, 1.098, 20.364], [-5.659, -1.336, 20.362], [-5.313, -3.753, 20.357], [-8.121, -0.71, 20.368], [-1.463, 2.298, 20.364], [-1.12, -0.117, 20.361], [-3.921, 2.915, 20.361]]}, "structure_relaxed_in_r2scan": {"lattice_angstrom": [[-3.145, 5.448, 0.0], [-6.291, -5.448, 0.0], [-3.382, 0.352, 35.37]], "species": ["Cr", "Cr", "Cr", "Cr", "Cr", "Cr", "Cr", "Cr", "Cr", "Cr", "Cr", "Cr", "Cr", "Cr", "Cr", "Cr", "Cr", "Cr", "N", "N", "N", "N", "N", "N", "Ga", "Ga", "Ga", "Ga", "Ga", "Ga", "N", "N", "N", "N", "N", "N", "Al", "Al", "Al", "Al", "Al", "Al", "N", "N", "N", "N", "N", "N", "Ga", "Ga", "Ga", "Ga", "Ga", "Ga", "N", "N", "N", "N", "N", "N", "Al", "Al", "Al", "Al", "Al", "Al", "N", "N", "N", "N", "N", "N", "Ga", "Ga", "Ga", "Ga", "Ga", "Ga", "N", "N", "N", "N", "N", "N", "Al", "Al", "Al", "Al", "Al", "Al", "N", "N", "N", "N", "N", "N", "Ga", "Ga", "Ga", "Ga", "Ga", "Ga", "N", "N", "N", "N", "N", "N", "Al", "Al", "Al", "Al", "Al", "Al", "N", "N", "N", "N", "N", "N", "Cr", "Cr", "Cr", "Cr", "Cr", "N", "Cr", "Cr", "Cr", "N", "Cr", "Cr", "Cr", "Cr", "Cr", "Cr", "Cr", "Cr", "Cr", "Cr", "Cr", "Cr", "Cr", "Cr", "Cr", "Cr", "Cr", "Cr", "Cr", "Cr", "Cr", "Cr", "Cr", "Cr", "Cr", "Cr", "Cr", "Cr", "Cr", "Cr", "Cr", "Cr", "Cr", "Cr", "Cr", "Cr"], "cartesian_positions_angstrom": [[-3.285, -2.52, -13.079], [-1.497, 1.624, -13.08], [-1.154, -0.734, -13.041], [-3.624, -0.162, -13.039], [-5.375, -4.368, -13.048], [-5.693, -1.978, -13.046], [-3.966, 2.279, -13.025], [-8.15, -1.358, -13.008], [-6.062, 0.459, -13.008], [-5.096, 1.464, -11.141], [-2.833, 3.107, -11.14], [-4.284, -3.483, -11.018], [-6.786, -2.871, -11.019], [-2.113, -1.636, -11.002], [-2.657, 0.758, -10.994], [-7.1, -0.46, -11.077], [-0.083, 0.169, -10.936], [-4.672, -1.074, -10.922], [-4.196, 0.515, -9.86], [-3.735, 4.049, -9.843], [-3.332, -2.341, -9.836], [-1.388, 1.374, -9.838], [-6.184, -1.581, -9.83], [-7.999, 0.651, -9.826], [-4.638, 0.838, -7.969], [-3.232, 3.702, -7.966], [-3.152, -1.906, -7.936], [-1.561, 0.974, -7.931], [-6.297, -1.786, -7.925], [-7.874, 0.891, -7.922], [-1.629, 2.806, -7.298], [-4.707, 2.656, -7.294], [-3.072, -0.067, -7.288], [-6.259, 0.032, -7.282], [-4.756, -2.741, -7.258], [-0.024, 0.037, -7.243], [-6.28, 0.008, -5.388], [-4.714, 2.702, -5.394], [-4.729, -2.73, -5.376], [-3.125, -0.02, -5.391], [-7.883, -2.697, -5.394], [-0.009, 0.012, -5.369], [-7.86, 0.903, -4.797], [-3.143, -1.834, -4.808], [-6.299, -1.81, -4.806], [-4.701, 0.892, -4.805], [-3.163, 3.64, -4.8], [-1.579, 0.929, -4.805], [-7.864, 0.908, -2.846], [-3.145, -1.816, -2.846], [-6.291, -1.816, -2.846], [-4.718, 0.908, -2.846], [-3.145, 3.632, -2.846], [-1.573, 0.908, -2.846], [-6.291, 0.0, -2.178], [-4.718, 2.724, -2.178], [-4.718, -2.724, -2.178], [-3.145, 0.0, -2.178], [-7.864, -2.724, -2.178], [0.0, 0.0, -2.178], [-6.291, 0.0, -0.286], [-4.718, 2.724, -0.286], [-4.718, -2.724, -0.286], [-3.145, 0.0, -0.286], [-7.864, -2.724, -0.286], [0.0, 0.0, -0.286], [-7.864, 0.908, 0.286], [-3.145, -1.816, 0.286], [-6.291, -1.816, 0.286], [-4.718, 0.908, 0.286], [-3.145, 3.632, 0.286], [-1.573, 0.908, 0.286], [-7.864, 0.908, 2.252], [-3.145, -1.816, 2.252], [-6.291, -1.816, 2.252], [-4.718, 0.908, 2.252], [-3.145, 3.632, 2.252], [-1.573, 0.908, 2.252], [-6.291, 0.0, 2.919], [-4.718, 2.724, 2.919], [-4.718, -2.724, 2.919], [-3.145, 0.0, 2.919], [-7.864, -2.724, 2.919], [0.0, 0.0, 2.919], [-6.293, 0.0, 4.808], [-4.724, 2.724, 4.812], [-4.717, -2.723, 4.814], [-3.146, -0.007, 4.818], [-7.866, -2.724, 4.809], [-0.003, 0.0, 4.81], [-7.866, 0.907, 5.386], [-3.149, -1.824, 5.411], [-6.293, -1.815, 5.385], [-4.722, 0.907, 5.38], [-3.151, 3.631, 5.379], [-1.574, 0.909, 5.382], [-4.712, 0.914, 7.334], [-3.157, 3.628, 7.335], [-7.876, 0.907, 7.343], [-6.296, -1.812, 7.341], [-1.575, 0.918, 7.342], [-3.152, -1.837, 7.396], [-7.87, -2.706, 7.993], [-3.148, 0.005, 7.988], [-6.289, 0.012, 8.003], [-9.442, -0.008, 7.993], [-4.701, 2.707, 8.037], [-4.756, -2.742, 8.039], [-1.6, 2.728, 9.882], [-6.261, 0.015, 9.875], [-3.12, -0.012, 9.873], [-0.057, -0.001, 9.878], [-4.691, 2.705, 9.959], [-4.754, -2.744, 9.949], [-3.162, -1.85, 10.293], [-1.561, 0.956, 10.397], [-6.377, -1.753, 10.529], [-3.12, 3.666, 10.533], [-4.7, 0.868, 10.557], [-7.878, 0.825, 10.524], [-7.948, -0.855, 12.027], [-3.29, -1.959, 12.258], [-5.568, -1.567, 12.347], [-5.828, 1.154, 12.422], [-1.203, 1.039, 12.45], [-1.936, -0.676, 12.419], [-5.134, -3.951, 12.398], [-3.692, 0.471, 12.536], [-3.801, 3.332, 12.543], [-1.918, 2.791, 12.925], [-6.645, -2.288, 14.171], [-2.123, -0.871, 14.314], [-4.949, 2.108, 14.337], [-6.938, 0.154, 14.33], [-4.576, -0.415, 14.36], [-4.181, -2.844, 14.377], [-2.525, 1.528, 14.404], [-6.199, -4.716, 14.413], [-2.775, 3.881, 14.44], [-1.392, 2.315, 16.375], [-1.064, -0.065, 16.36], [-3.88, 2.98, 16.369], [-3.532, 0.532, 16.353], [-3.162, -1.896, 16.355], [-5.942, 1.118, 16.344], [-5.599, -1.338, 16.353], [-5.239, -3.729, 16.333], [-7.995, -0.728, 16.375], [-2.46, 1.436, 18.342], [-2.114, -0.986, 18.348], [-4.9, 2.023, 18.349], [-4.553, -0.389, 18.344], [-4.195, -2.82, 18.354], [-6.993, 0.204, 18.336], [-6.632, -2.222, 18.344], [-6.287, -4.643, 18.357], [-2.802, 3.84, 18.34], [-3.493, 0.497, 20.342], [-3.148, -1.911, 20.328], [-5.949, 1.12, 20.343], [-5.595, -1.306, 20.339], [-5.247, -3.728, 20.33], [-8.047, -0.689, 20.338], [-1.397, 2.316, 20.337], [-1.054, -0.092, 20.329], [-3.859, 2.944, 20.338]]}}, {"contact_face": "(310)", "contact_strains_percent": [2.1, -0.6], "area_angstrom2": 51.4, "formula": "Al24Cr56Ga24N54", "electron_barrier_eV": 1.8, "hole_barrier_eV": 2.39, "interface_energy_J_per_m2": 1.84, "rough_electron_barrier_at_the_opposite_face_eV": 1.55, "k_mesh": [4, 4, 1], "largest_force_eV_per_angstrom": 0.069, "relaxation_settled": true, "thickest_mixed_layer_angstrom": 0.2, "contact_atoms": 56, "contact_atoms_over_3.6_angstrom_from_the_semiconductors": 28, "structure_from_the_learned_potential": {"lattice_angstrom": [[-3.145, 5.448, 0.0], [-6.291, -5.448, 0.0], [-0.283, -0.36, 33.975]], "species": ["Cr", "Cr", "Cr", "Cr", "Cr", "Cr", "Cr", "Cr", "Cr", "Cr", "Cr", "Cr", "Cr", "N", "Cr", "N", "N", "Cr", "Cr", "N", "N", "Ga", "N", "Ga", "N", "Ga", "N", "Ga", "Ga", "N", "N", "N", "Ga", "Al", "Al", "Al", "Al", "Al", "Al", "N", "N", "N", "N", "N", "N", "Ga", "Ga", "Ga", "Ga", "Ga", "Ga", "N", "N", "N", "N", "N", "N", "Al", "Al", "Al", "Al", "Al", "Al", "N", "N", "N", "N", "N", "N", "Ga", "Ga", "Ga", "Ga", "Ga", "Ga", "N", "N", "N", "N", "N", "N", "Al", "Al", "Al", "Al", "Al", "Al", "N", "N", "N", "N", "N", "N", "Ga", "Ga", "Ga", "Ga", "Ga", "Ga", "N", "N", "N", "N", "N", "N", "Al", "Al", "Al", "Al", "Al", "Al", "N", "N", "N", "N", "N", "N", "Cr", "Cr", "Cr", "Cr", "N", "Cr", "Cr", "Cr", "Cr", "Cr", "Cr", "Cr", "Cr", "Cr", "Cr", "Cr", "Cr", "Cr", "Cr", "Cr", "Cr", "Cr", "Cr", "Cr", "Cr", "Cr", "Cr", "Cr", "Cr", "Cr", "Cr", "Cr", "Cr", "Cr", "Cr", "Cr", "Cr", "Cr", "Cr", "Cr", "Cr"], "cartesian_positions_angstrom": [[-3.954, 4.446, -12.946], [-6.316, -3.71, -12.927], [-5.513, -1.005, -12.899], [-4.749, 1.717, -12.939], [-2.129, 0.884, -12.219], [-2.908, -1.802, -12.082], [-6.868, 0.938, -12.102], [-7.636, -1.798, -12.131], [-3.474, 2.791, -11.084], [-9.012, 0.125, -11.032], [-4.997, -2.633, -10.973], [-4.312, 0.125, -10.895], [-1.796, -0.564, -10.341], [-2.763, 1.142, -10.373], [-7.378, -3.413, -10.349], [-3.449, -1.628, -10.094], [-7.524, 1.026, -10.036], [-5.831, 2.016, -10.391], [-6.568, -0.624, -10.362], [-6.214, -2.239, -9.582], [-3.304, 4.152, -9.796], [-4.74, 0.883, -8.151], [-4.728, 2.714, -7.357], [-3.153, 3.683, -7.924], [-6.279, -0.003, -7.287], [-6.281, -1.864, -7.712], [-1.632, 2.703, -7.261], [-3.166, -1.798, -7.946], [-7.837, 0.92, -7.951], [-3.169, 0.017, -7.335], [-4.664, -2.75, -7.238], [-3.107, 5.494, -7.246], [-1.554, 0.888, -7.93], [-6.281, 0.01, -5.375], [-4.722, 2.716, -5.417], [-4.692, -2.736, -5.342], [-3.155, 0.005, -5.399], [-7.89, -2.735, -5.351], [0.009, 0.012, -5.354], [-7.852, 0.903, -4.799], [-3.134, -1.809, -4.827], [-6.292, -1.824, -4.84], [-4.715, 0.912, -4.825], [-3.161, 3.634, -4.825], [-1.581, 0.901, -4.819], [-7.864, 0.908, -2.846], [-3.145, -1.816, -2.846], [-6.291, -1.816, -2.846], [-4.718, 0.908, -2.846], [-3.145, 3.632, -2.846], [-1.573, 0.908, -2.846], [-6.291, 0.0, -2.178], [-4.718, 2.724, -2.178], [-4.718, -2.724, -2.178], [-3.145, 0.0, -2.178], [-7.864, -2.724, -2.178], [0.0, 0.0, -2.178], [-6.291, 0.0, -0.286], [-4.718, 2.724, -0.286], [-4.718, -2.724, -0.286], [-3.145, 0.0, -0.286], [-7.864, -2.724, -0.286], [0.0, 0.0, -0.286], [-7.864, 0.908, 0.286], [-3.145, -1.816, 0.286], [-6.291, -1.816, 0.286], [-4.718, 0.908, 0.286], [-3.145, 3.632, 0.286], [-1.573, 0.908, 0.286], [-7.864, 0.908, 2.252], [-3.145, -1.816, 2.252], [-6.291, -1.816, 2.252], [-4.718, 0.908, 2.252], [-3.145, 3.632, 2.252], [-1.573, 0.908, 2.252], [-6.291, 0.0, 2.919], [-4.718, 2.724, 2.919], [-4.718, -2.724, 2.919], [-3.145, 0.0, 2.919], [-7.864, -2.724, 2.919], [0.0, 0.0, 2.919], [-6.286, -0.004, 4.81], [-4.716, 2.72, 4.815], [-4.72, -2.718, 4.802], [-3.147, 0.001, 4.8], [-7.859, -2.721, 4.807], [0.001, 0.002, 4.807], [-7.859, 0.915, 5.378], [-3.151, -1.812, 5.385], [-6.289, -1.819, 5.417], [-4.716, 0.897, 5.402], [-3.139, 3.633, 5.385], [-1.579, 0.909, 5.386], [-7.852, 0.933, 7.317], [-3.155, -1.804, 7.332], [-1.59, 0.914, 7.334], [-3.131, 3.635, 7.336], [-4.713, 0.881, 7.363], [-6.291, -1.823, 7.39], [-4.728, 2.723, 7.94], [-6.284, -5.418, 7.96], [-6.319, 0.009, 8.04], [-1.577, 2.71, 8.05], [-4.699, -2.726, 8.068], [-3.126, -0.012, 8.076], [-4.73, 2.722, 9.779], [-9.431, 0.0, 9.805], [-6.345, 0.042, 9.924], [-4.657, -2.739, 9.965], [-1.604, 2.722, 9.947], [-3.108, -0.033, 9.991], [-3.193, 3.677, 10.307], [-4.715, 0.917, 10.355], [-6.26, -1.808, 10.412], [-3.086, -1.853, 10.586], [-1.517, 0.885, 10.605], [-7.946, 0.901, 10.63], [-3.946, 3.905, 12.098], [-6.325, -4.18, 12.148], [-4.866, 1.261, 12.198], [-6.005, -1.444, 12.221], [-3.155, 2.228, 12.376], [-3.105, -2.11, 12.72], [-7.102, 0.527, 12.799], [-2.238, 0.653, 12.817], [-7.88, -2.23, 13.1], [-9.245, -0.267, 13.785], [-4.524, -0.276, 13.806], [-5.285, -2.985, 13.816], [-3.833, 2.468, 14.095], [-1.972, -1.081, 14.696], [-5.909, 1.642, 14.733], [-1.148, 1.613, 14.754], [-6.68, -1.075, 14.805], [-4.061, -1.917, 15.613], [-7.979, 0.818, 15.627], [-3.284, 0.796, 15.651], [-2.501, 3.547, 15.702], [-6.178, -2.726, 16.541], [-0.676, 0.0, 16.524], [-5.407, -0.007, 16.532], [-4.644, 2.731, 16.605], [-2.025, 1.905, 17.45], [-2.815, -0.819, 17.432], [-7.533, -0.812, 17.463], [-6.745, 1.91, 17.441], [-4.16, 1.094, 18.342], [-4.943, -1.633, 18.344], [-3.372, 3.82, 18.354], [-5.725, -4.357, 18.345], [-6.276, 0.275, 19.242], [-7.052, -2.447, 19.229], [-5.501, 3.001, 19.251], [-1.551, 0.276, 19.203], [-8.415, -0.542, 20.155], [-2.916, 2.188, 20.127], [-4.48, -3.26, 20.154], [-3.7, -0.544, 20.153]]}, "structure_relaxed_in_r2scan": {"lattice_angstrom": [[-3.145, 5.448, 0.0], [-6.291, -5.448, 0.0], [-0.252, -0.318, 34.0]], "species": ["Cr", "Cr", "Cr", "Cr", "Cr", "Cr", "Cr", "Cr", "Cr", "Cr", "Cr", "Cr", "Cr", "N", "Cr", "N", "N", "Cr", "Cr", "N", "N", "Ga", "N", "Ga", "N", "Ga", "N", "Ga", "Ga", "N", "N", "N", "Ga", "Al", "Al", "Al", "Al", "Al", "Al", "N", "N", "N", "N", "N", "N", "Ga", "Ga", "Ga", "Ga", "Ga", "Ga", "N", "N", "N", "N", "N", "N", "Al", "Al", "Al", "Al", "Al", "Al", "N", "N", "N", "N", "N", "N", "Ga", "Ga", "Ga", "Ga", "Ga", "Ga", "N", "N", "N", "N", "N", "N", "Al", "Al", "Al", "Al", "Al", "Al", "N", "N", "N", "N", "N", "N", "Ga", "Ga", "Ga", "Ga", "Ga", "Ga", "N", "N", "N", "N", "N", "N", "Al", "Al", "Al", "Al", "Al", "Al", "N", "N", "N", "N", "N", "N", "Cr", "Cr", "Cr", "Cr", "N", "Cr", "Cr", "Cr", "Cr", "Cr", "Cr", "Cr", "Cr", "Cr", "Cr", "Cr", "Cr", "Cr", "Cr", "Cr", "Cr", "Cr", "Cr", "Cr", "Cr", "Cr", "Cr", "Cr", "Cr", "Cr", "Cr", "Cr", "Cr", "Cr", "Cr", "Cr", "Cr", "Cr", "Cr", "Cr", "Cr"], "cartesian_positions_angstrom": [[-3.953, 4.403, -12.975], [-6.31, -3.745, -12.996], [-5.516, -1.017, -12.958], [-4.769, 1.696, -12.985], [-2.14, 0.857, -12.284], [-2.917, -1.837, -12.12], [-6.873, 0.892, -12.144], [-7.628, -1.836, -12.164], [-3.459, 2.791, -11.139], [-9.048, 0.103, -11.077], [-5.018, -2.69, -11.03], [-4.32, 0.103, -10.963], [-1.825, -0.592, -10.366], [-2.758, 1.138, -10.46], [-7.362, -3.485, -10.391], [-3.469, -1.678, -10.129], [-7.562, 0.924, -10.019], [-5.872, 1.914, -10.424], [-6.606, -0.694, -10.442], [-6.246, -2.261, -9.595], [-3.338, 4.11, -9.822], [-4.748, 0.908, -8.166], [-4.727, 2.738, -7.34], [-3.149, 3.688, -7.927], [-6.278, -0.007, -7.272], [-6.279, -1.863, -7.732], [-1.627, 2.71, -7.249], [-3.168, -1.796, -7.983], [-7.836, 0.904, -7.953], [-3.18, 0.021, -7.343], [-4.662, -2.755, -7.244], [-3.108, 5.488, -7.234], [-1.544, 0.891, -7.979], [-6.28, 0.01, -5.38], [-4.725, 2.724, -5.421], [-4.692, -2.736, -5.355], [-3.158, 0.01, -5.422], [-7.889, -2.734, -5.36], [0.006, 0.011, -5.36], [-7.853, 0.904, -4.789], [-3.139, -1.804, -4.817], [-6.289, -1.825, -4.821], [-4.716, 0.917, -4.815], [-3.16, 3.635, -4.807], [-1.584, 0.902, -4.807], [-7.864, 0.908, -2.846], [-3.145, -1.816, -2.846], [-6.291, -1.816, -2.846], [-4.718, 0.908, -2.846], [-3.145, 3.632, -2.846], [-1.573, 0.908, -2.846], [-6.291, 0.0, -2.178], [-4.718, 2.724, -2.178], [-4.718, -2.724, -2.178], [-3.145, 0.0, -2.178], [-7.864, -2.724, -2.178], [0.0, 0.0, -2.178], [-6.291, 0.0, -0.286], [-4.718, 2.724, -0.286], [-4.718, -2.724, -0.286], [-3.145, 0.0, -0.286], [-7.864, -2.724, -0.286], [0.0, 0.0, -0.286], [-7.864, 0.908, 0.286], [-3.145, -1.816, 0.286], [-6.291, -1.816, 0.286], [-4.718, 0.908, 0.286], [-3.145, 3.632, 0.286], [-1.573, 0.908, 0.286], [-7.864, 0.908, 2.252], [-3.145, -1.816, 2.252], [-6.291, -1.816, 2.252], [-4.718, 0.908, 2.252], [-3.145, 3.632, 2.252], [-1.573, 0.908, 2.252], [-6.291, 0.0, 2.919], [-4.718, 2.724, 2.919], [-4.718, -2.724, 2.919], [-3.145, 0.0, 2.919], [-7.864, -2.724, 2.919], [0.0, 0.0, 2.919], [-6.289, -0.006, 4.817], [-4.72, 2.718, 4.822], [-4.723, -2.721, 4.81], [-3.151, -0.002, 4.808], [-7.862, -2.724, 4.814], [-0.002, -0.001, 4.812], [-7.861, 0.912, 5.376], [-3.155, -1.815, 5.382], [-6.292, -1.821, 5.409], [-4.719, 0.896, 5.397], [-3.143, 3.631, 5.378], [-1.581, 0.905, 5.378], [-7.854, 0.927, 7.327], [-3.161, -1.809, 7.341], [-1.59, 0.905, 7.335], [-3.138, 3.63, 7.338], [-4.715, 0.879, 7.371], [-6.294, -1.827, 7.39], [-4.73, 2.72, 7.933], [-6.285, -5.426, 7.954], [-6.318, 0.001, 8.033], [-1.581, 2.704, 8.022], [-4.708, -2.73, 8.058], [-3.13, -0.014, 8.055], [-4.743, 2.727, 9.796], [-9.431, -0.014, 9.815], [-6.344, 0.032, 9.938], [-4.663, -2.744, 9.978], [-1.618, 2.704, 9.929], [-3.114, -0.036, 9.995], [-3.194, 3.666, 10.302], [-4.719, 0.917, 10.347], [-6.293, -1.83, 10.421], [-3.101, -1.851, 10.556], [-1.514, 0.881, 10.582], [-7.94, 0.892, 10.623], [-3.934, 3.884, 12.142], [-6.303, -4.237, 12.15], [-4.868, 1.275, 12.209], [-5.981, -1.435, 12.23], [-3.141, 2.216, 12.382], [-3.083, -2.131, 12.783], [-7.085, 0.53, 12.797], [-2.226, 0.653, 12.845], [-7.866, -2.225, 13.087], [-9.234, -0.265, 13.813], [-4.532, -0.253, 13.836], [-5.267, -2.958, 13.848], [-3.836, 2.452, 14.096], [-1.976, -1.05, 14.712], [-5.902, 1.655, 14.752], [-1.14, 1.649, 14.751], [-6.672, -1.062, 14.806], [-4.05, -1.897, 15.625], [-7.987, 0.827, 15.625], [-3.27, 0.801, 15.659], [-2.487, 3.559, 15.694], [-6.166, -2.703, 16.544], [-0.665, 0.009, 16.527], [-5.403, 0.021, 16.539], [-4.639, 2.752, 16.593], [-2.012, 1.925, 17.426], [-2.801, -0.8, 17.439], [-7.522, -0.791, 17.456], [-6.736, 1.925, 17.438], [-4.149, 1.119, 18.33], [-4.942, -1.612, 18.326], [-3.361, 3.846, 18.34], [-5.716, -4.334, 18.317], [-6.265, 0.291, 19.234], [-7.041, -2.438, 19.218], [-5.494, 3.016, 19.238], [-1.538, 0.29, 19.189], [-8.406, -0.527, 20.125], [-2.908, 2.196, 20.089], [-4.469, -3.241, 20.14], [-3.686, -0.538, 20.141]]}}, {"contact_face": "(100)", "contact_strains_percent": [-2.7, -3.7], "area_angstrom2": 60.0, "formula": "Al28Cr72Ga28N63", "electron_barrier_eV": 1.45, "hole_barrier_eV": 2.74, "interface_energy_J_per_m2": 1.43, "rough_electron_barrier_at_the_opposite_face_eV": 1.44, "k_mesh": [6, 2, 1], "largest_force_eV_per_angstrom": 0.028, "relaxation_settled": true, "thickest_mixed_layer_angstrom": 0.0, "contact_atoms": 72, "contact_atoms_over_3.6_angstrom_from_the_semiconductors": 42, "structure_from_the_learned_potential": {"lattice_angstrom": [[4.718, 2.724, 0.0], [-7.864, 8.172, 0.0], [0.713, -3.871, 34.356]], "species": ["Cr", "Cr", "Cr", "Cr", "Cr", "Cr", "Cr", "Cr", "Cr", "Cr", "Cr", "Cr", "Cr", "Cr", "Cr", "Cr", "Cr", "Cr", "Cr", "Cr", "Cr", "Cr", "Cr", "Cr", "N", "N", "N", "N", "N", "N", "N", "Ga", "Ga", "Ga", "Ga", "N", "N", "Ga", "N", "N", "Ga", "N", "N", "Ga", "N", "Al", "Al", "Al", "Al", "Al", "Al", "Al", "N", "N", "N", "N", "N", "N", "N", "Ga", "Ga", "Ga", "Ga", "Ga", "Ga", "Ga", "N", "N", "N", "N", "N", "N", "N", "Al", "Al", "Al", "Al", "Al", "Al", "Al", "N", "N", "N", "N", "N", "N", "N", "Ga", "Ga", "Ga", "Ga", "Ga", "Ga", "Ga", "N", "N", "N", "N", "N", "N", "N", "Al", "Al", "Al", "Al", "Al", "Al", "Al", "N", "N", "N", "N", "N", "N", "N", "Ga", "Ga", "Ga", "Ga", "Ga", "Ga", "Ga", "N", "N", "N", "N", "N", "N", "N", "Al", "Al", "Al", "Al", "Al", "Al", "Al", "N", "N", "N", "N", "N", "N", "N", "Cr", "Cr", "Cr", "Cr", "Cr", "Cr", "Cr", "Cr", "Cr", "Cr", "Cr", "Cr", "Cr", "Cr", "Cr", "Cr", "Cr", "Cr", "Cr", "Cr", "Cr", "Cr", "Cr", "Cr", "Cr", "Cr", "Cr", "Cr", "Cr", "Cr", "Cr", "Cr", "Cr", "Cr", "Cr", "Cr", "Cr", "Cr", "Cr", "Cr", "Cr", "Cr", "Cr", "Cr", "Cr", "Cr", "Cr", "Cr"], "cartesian_positions_angstrom": [[-1.62, 8.804, -13.405], [-3.974, 7.445, -13.411], [2.52, 1.653, -13.43], [0.155, 0.285, -13.408], [-2.594, 5.057, -13.394], [-0.238, 6.416, -13.395], [-1.22, 2.672, -13.391], [1.141, 4.038, -13.4], [-2.112, 6.94, -12.03], [0.666, 2.148, -12.073], [-3.082, 3.174, -12.033], [-5.83, 7.948, -12.036], [-3.498, 9.332, -11.992], [-4.466, 5.567, -11.98], [-0.72, 4.539, -11.978], [3.014, 3.517, -11.975], [1.112, 4.051, -10.443], [-0.218, 6.446, -10.498], [-2.628, 5.054, -10.509], [-1.222, 2.719, -10.452], [-3.918, 7.454, -10.39], [-1.663, 8.769, -10.394], [2.441, 1.623, -10.341], [0.189, 0.322, -10.381], [-5.833, 7.909, -10.071], [0.604, 2.208, -10.127], [-2.04, 6.816, -9.95], [-3.498, 9.318, -9.92], [-3.101, 3.216, -9.955], [-4.497, 5.616, -9.916], [2.997, 3.521, -9.924], [-3.135, 3.585, -7.926], [3.117, 3.625, -7.912], [-4.694, 6.298, -7.929], [-3.181, 9.103, -7.907], [-1.545, 2.721, -7.309], [4.723, 2.744, -7.304], [-1.606, 6.384, -7.924], [-3.126, 5.41, -7.29], [-0.026, 5.472, -7.297], [0.003, 3.665, -8.055], [-4.705, 8.128, -7.269], [-1.592, 8.197, -7.298], [-6.252, 9.094, -7.866], [1.549, 2.738, -7.255], [-4.712, 8.158, -5.357], [-3.138, 5.432, -5.37], [-1.575, 8.177, -5.371], [-1.56, 2.726, -5.382], [-0.006, 5.449, -5.377], [-0.0, 0.007, -5.368], [1.566, 2.734, -5.359], [-6.287, 9.077, -4.826], [-4.714, 6.342, -4.825], [-3.146, 9.084, -4.828], [-3.144, 3.62, -4.832], [-1.578, 6.36, -4.829], [3.147, 3.635, -4.827], [-0.004, 3.64, -4.817], [-6.291, 9.08, -2.846], [-4.718, 6.356, -2.846], [-3.145, 9.08, -2.846], [-3.145, 3.632, -2.846], [-1.573, 6.356, -2.846], [3.145, 3.632, -2.846], [0.0, 3.632, -2.846], [-4.718, 8.172, -2.178], [-3.145, 5.448, -2.178], [-1.573, 8.172, -2.178], [-1.573, 2.724, -2.178], [0.0, 5.448, -2.178], [0.0, 0.0, -2.178], [1.573, 2.724, -2.178], [-4.718, 8.172, -0.286], [-3.145, 5.448, -0.286], [-1.573, 8.172, -0.286], [-1.573, 2.724, -0.286], [0.0, 5.448, -0.286], [0.0, 0.0, -0.286], [1.573, 2.724, -0.286], [-6.291, 9.08, 0.286], [-4.718, 6.356, 0.286], [-3.145, 9.08, 0.286], [-3.145, 3.632, 0.286], [-1.573, 6.356, 0.286], [3.145, 3.632, 0.286], [0.0, 3.632, 0.286], [-6.291, 9.08, 2.252], [-4.718, 6.356, 2.252], [-3.145, 9.08, 2.252], [-3.145, 3.632, 2.252], [-1.573, 6.356, 2.252], [3.145, 3.632, 2.252], [0.0, 3.632, 2.252], [-4.718, 8.172, 2.919], [-3.145, 5.448, 2.919], [-1.573, 8.172, 2.919], [-1.573, 2.724, 2.919], [0.0, 5.448, 2.919], [0.0, 0.0, 2.919], [1.573, 2.724, 2.919], [-4.717, 8.172, 4.806], [-3.146, 5.449, 4.801], [-1.572, 8.174, 4.802], [-1.572, 2.723, 4.801], [0.002, 5.449, 4.802], [0.001, 0.001, 4.806], [1.575, 2.724, 4.802], [-6.291, 9.081, 5.397], [-4.718, 6.355, 5.399], [-3.145, 9.079, 5.397], [-3.143, 3.633, 5.392], [-1.573, 6.356, 5.389], [3.145, 3.632, 5.399], [0.0, 3.631, 5.389], [-1.579, 6.357, 7.33], [-0.003, 3.629, 7.33], [-3.134, 3.64, 7.337], [-3.147, 9.08, 7.345], [1.57, 0.91, 7.346], [-4.717, 6.355, 7.349], [3.144, 3.636, 7.349], [-0.0, 5.45, 8.001], [4.716, 2.722, 8.03], [-4.722, 8.174, 8.03], [-3.14, 5.453, 8.036], [1.562, 2.731, 8.036], [-1.574, 8.162, 8.034], [-1.567, 2.729, 8.037], [0.044, 5.475, 9.844], [-0.002, 0.013, 9.899], [-4.708, 8.167, 9.9], [-1.556, 8.179, 9.897], [1.586, 2.739, 9.9], [-1.575, 2.737, 9.913], [-3.137, 5.442, 9.913], [-3.137, 3.637, 10.454], [-4.714, 6.351, 10.46], [3.144, 3.64, 10.463], [1.562, 0.916, 10.489], [-3.144, 9.069, 10.49], [-1.551, 6.314, 10.554], [-0.028, 3.675, 10.555], [-0.885, 4.939, 12.19], [-2.114, 7.057, 12.342], [-6.119, 8.605, 12.364], [0.333, 2.817, 12.344], [-3.476, 9.476, 12.366], [-4.703, 6.149, 12.381], [2.968, 3.757, 12.386], [-3.263, 3.564, 12.384], [-2.788, 5.438, 13.712], [-1.403, 3.042, 13.716], [-0.399, 6.816, 13.728], [0.984, 4.422, 13.733], [-4.142, 7.838, 13.742], [-0.004, 0.67, 13.745], [2.354, 2.039, 13.751], [-1.778, 9.195, 13.748], [-0.902, 4.928, 15.203], [-2.27, 7.309, 15.23], [0.476, 2.554, 15.236], [-6.008, 8.346, 15.25], [-3.642, 9.695, 15.252], [-4.632, 5.956, 15.246], [2.841, 3.909, 15.255], [-3.26, 3.567, 15.246], [-1.393, 3.057, 16.638], [-2.768, 5.439, 16.631], [-4.141, 7.826, 16.645], [2.346, 2.039, 16.651], [0.969, 4.421, 16.643], [-0.406, 6.802, 16.632], [-1.781, 9.187, 16.642], [-0.013, 0.676, 16.65], [0.476, 2.55, 18.092], [-0.901, 4.929, 18.08], [-2.275, 7.313, 18.083], [-3.651, 9.698, 18.096], [2.835, 3.91, 18.097], [-3.259, 3.568, 18.086], [-4.634, 5.952, 18.08], [-6.01, 8.338, 18.092], [2.344, 2.038, 19.518], [0.966, 4.421, 19.524], [-0.408, 6.801, 19.494], [-1.784, 9.188, 19.491], [-0.014, 0.675, 19.513], [-1.392, 3.058, 19.514], [-2.768, 5.443, 19.506], [-4.142, 7.827, 19.514]]}, "structure_relaxed_in_r2scan": {"lattice_angstrom": [[4.718, 2.724, 0.0], [-7.864, 8.172, 0.0], [0.639, -3.81, 34.513]], "species": ["Cr", "Cr", "Cr", "Cr", "Cr", "Cr", "Cr", "Cr", "Cr", "Cr", "Cr", "Cr", "Cr", "Cr", "Cr", "Cr", "Cr", "Cr", "Cr", "Cr", "Cr", "Cr", "Cr", "Cr", "N", "N", "N", "N", "N", "N", "N", "Ga", "Ga", "Ga", "Ga", "N", "N", "Ga", "N", "N", "Ga", "N", "N", "Ga", "N", "Al", "Al", "Al", "Al", "Al", "Al", "Al", "N", "N", "N", "N", "N", "N", "N", "Ga", "Ga", "Ga", "Ga", "Ga", "Ga", "Ga", "N", "N", "N", "N", "N", "N", "N", "Al", "Al", "Al", "Al", "Al", "Al", "Al", "N", "N", "N", "N", "N", "N", "N", "Ga", "Ga", "Ga", "Ga", "Ga", "Ga", "Ga", "N", "N", "N", "N", "N", "N", "N", "Al", "Al", "Al", "Al", "Al", "Al", "Al", "N", "N", "N", "N", "N", "N", "N", "Ga", "Ga", "Ga", "Ga", "Ga", "Ga", "Ga", "N", "N", "N", "N", "N", "N", "N", "Al", "Al", "Al", "Al", "Al", "Al", "Al", "N", "N", "N", "N", "N", "N", "N", "Cr", "Cr", "Cr", "Cr", "Cr", "Cr", "Cr", "Cr", "Cr", "Cr", "Cr", "Cr", "Cr", "Cr", "Cr", "Cr", "Cr", "Cr", "Cr", "Cr", "Cr", "Cr", "Cr", "Cr", "Cr", "Cr", "Cr", "Cr", "Cr", "Cr", "Cr", "Cr", "Cr", "Cr", "Cr", "Cr", "Cr", "Cr", "Cr", "Cr", "Cr", "Cr", "Cr", "Cr", "Cr", "Cr", "Cr", "Cr"], "cartesian_positions_angstrom": [[-1.555, 8.734, -13.477], [-3.903, 7.377, -13.489], [2.6, 1.595, -13.474], [0.212, 0.22, -13.461], [-2.53, 4.984, -13.49], [-0.172, 6.346, -13.49], [-1.159, 2.603, -13.474], [1.22, 3.977, -13.483], [-2.041, 6.869, -12.122], [0.734, 2.1, -12.177], [-3.011, 3.1, -12.076], [-5.751, 7.866, -12.16], [-3.432, 9.283, -12.025], [-4.391, 5.486, -12.066], [-0.655, 4.472, -12.087], [3.078, 3.463, -11.974], [1.056, 4.04, -10.466], [-0.161, 6.404, -10.558], [-2.585, 5.013, -10.593], [-1.181, 2.731, -10.502], [-3.756, 7.323, -10.462], [-1.605, 8.582, -10.498], [2.401, 1.468, -10.363], [0.357, 0.291, -10.407], [-5.699, 7.747, -10.29], [0.646, 2.2, -10.305], [-1.941, 6.681, -9.871], [-3.412, 9.245, -9.964], [-3.06, 3.201, -9.954], [-4.444, 5.555, -9.922], [3.085, 3.447, -9.961], [-3.134, 3.576, -7.922], [3.113, 3.604, -7.966], [-4.68, 6.322, -7.961], [-3.199, 9.104, -7.943], [-1.548, 2.706, -7.307], [4.712, 2.735, -7.292], [-1.601, 6.384, -7.888], [-3.128, 5.402, -7.271], [-0.023, 5.481, -7.275], [0.014, 3.666, -8.064], [-4.711, 8.134, -7.258], [-1.586, 8.216, -7.305], [-6.267, 9.115, -7.95], [1.554, 2.75, -7.232], [-4.719, 8.166, -5.373], [-3.144, 5.434, -5.372], [-1.578, 8.188, -5.388], [-1.559, 2.719, -5.399], [-0.004, 5.448, -5.38], [-0.002, 0.009, -5.388], [1.567, 2.734, -5.37], [-6.291, 9.079, -4.805], [-4.716, 6.347, -4.807], [-3.148, 9.086, -4.81], [-3.14, 3.621, -4.812], [-1.579, 6.366, -4.816], [3.149, 3.636, -4.804], [-0.007, 3.639, -4.8], [-6.291, 9.08, -2.846], [-4.718, 6.356, -2.846], [-3.145, 9.08, -2.846], [-3.145, 3.632, -2.846], [-1.573, 6.356, -2.846], [3.145, 3.632, -2.846], [0.0, 3.632, -2.846], [-4.718, 8.172, -2.178], [-3.145, 5.448, -2.178], [-1.573, 8.172, -2.178], [-1.573, 2.724, -2.178], [0.0, 5.448, -2.178], [0.0, 0.0, -2.178], [1.573, 2.724, -2.178], [-4.718, 8.172, -0.286], [-3.145, 5.448, -0.286], [-1.573, 8.172, -0.286], [-1.573, 2.724, -0.286], [0.0, 5.448, -0.286], [0.0, 0.0, -0.286], [1.573, 2.724, -0.286], [-6.291, 9.08, 0.286], [-4.718, 6.356, 0.286], [-3.145, 9.08, 0.286], [-3.145, 3.632, 0.286], [-1.573, 6.356, 0.286], [3.145, 3.632, 0.286], [0.0, 3.632, 0.286], [-6.291, 9.08, 2.252], [-4.718, 6.356, 2.252], [-3.145, 9.08, 2.252], [-3.145, 3.632, 2.252], [-1.573, 6.356, 2.252], [3.145, 3.632, 2.252], [0.0, 3.632, 2.252], [-4.718, 8.172, 2.919], [-3.145, 5.448, 2.919], [-1.573, 8.172, 2.919], [-1.573, 2.724, 2.919], [0.0, 5.448, 2.919], [0.0, 0.0, 2.919], [1.573, 2.724, 2.919], [-4.718, 8.172, 4.816], [-3.146, 5.45, 4.81], [-1.572, 8.174, 4.812], [-1.572, 2.722, 4.81], [0.001, 5.449, 4.811], [0.0, 0.0, 4.816], [1.575, 2.724, 4.812], [-6.29, 9.082, 5.388], [-4.718, 6.355, 5.391], [-3.143, 9.08, 5.388], [-3.142, 3.634, 5.383], [-1.572, 6.357, 5.382], [3.144, 3.633, 5.391], [0.001, 3.632, 5.382], [-1.576, 6.359, 7.339], [0.001, 3.628, 7.339], [-3.13, 3.641, 7.34], [-3.144, 9.078, 7.353], [1.572, 0.91, 7.353], [-4.717, 6.354, 7.358], [3.144, 3.634, 7.358], [0.005, 5.451, 7.984], [4.718, 2.722, 8.006], [-4.72, 8.173, 8.006], [-3.136, 5.45, 8.015], [1.564, 2.728, 8.02], [-1.573, 8.162, 8.02], [-1.566, 2.731, 8.015], [0.058, 5.481, 9.846], [-0.003, 0.013, 9.905], [-4.707, 8.164, 9.904], [-1.553, 8.181, 9.917], [1.589, 2.736, 9.916], [-1.57, 2.731, 9.92], [-3.138, 5.447, 9.92], [-3.125, 3.643, 10.455], [-4.706, 6.353, 10.437], [3.147, 3.643, 10.438], [1.568, 0.91, 10.46], [-3.146, 9.076, 10.46], [-1.547, 6.321, 10.527], [-0.018, 3.672, 10.527], [-0.894, 4.937, 12.144], [-2.09, 7.002, 12.373], [-6.12, 8.62, 12.343], [0.296, 2.865, 12.375], [-3.455, 9.459, 12.346], [-4.707, 6.196, 12.397], [3.003, 3.725, 12.395], [-3.372, 3.499, 12.4], [-2.802, 5.424, 13.741], [-1.422, 3.038, 13.746], [-0.413, 6.798, 13.778], [0.963, 4.416, 13.776], [-4.14, 7.84, 13.751], [-0.002, 0.67, 13.751], [2.354, 2.039, 13.754], [-1.775, 9.189, 13.763], [-0.919, 4.919, 15.235], [-2.284, 7.304, 15.264], [0.465, 2.541, 15.264], [-6.006, 8.329, 15.272], [-3.656, 9.704, 15.274], [-4.641, 5.944, 15.29], [2.825, 3.908, 15.291], [-3.27, 3.562, 15.305], [-1.404, 3.046, 16.674], [-2.781, 5.43, 16.674], [-4.146, 7.822, 16.676], [2.339, 2.038, 16.675], [0.958, 4.416, 16.681], [-0.416, 6.796, 16.678], [-1.783, 9.182, 16.675], [-0.017, 0.668, 16.672], [0.469, 2.538, 18.139], [-0.912, 4.924, 18.135], [-2.284, 7.312, 18.144], [-3.659, 9.693, 18.143], [2.825, 3.902, 18.142], [-3.272, 3.563, 18.15], [-4.642, 5.948, 18.143], [-6.016, 8.329, 18.139], [2.337, 2.034, 19.567], [0.958, 4.416, 19.573], [-0.418, 6.796, 19.547], [-1.788, 9.177, 19.547], [-0.016, 0.66, 19.55], [-1.393, 3.045, 19.563], [-2.773, 5.432, 19.573], [-4.149, 7.819, 19.58]]}}], "notes_on_the_results": {"notes": ["in cell 2 one or more of the contact's atoms have at least four N neighbours, as in their nitride, which the mixed layer's thickness can miss; the barrier is that of this reacted interface", "in cells 1, 2, 3 and 4 the two interfaces together hold much more N than the semiconductor's formula gives, as the search could add and remove atoms; a real contact with less N to draw on could have another barrier", "the search could add or remove atoms at the chemical potentials given, as if from a reservoir, and the interface energy includes what that gained; had the two crystals been their only source, with pure elements left over or the alloy's proportions shifted, the same cells would give 2.27 J/m², or less if those elements reacted in turn"]}, "run_times": ["structure search with the learned potential PET-MAD, 8 runs (139 to 219 atoms): 450 to 1,722 s each on 16 vCPUs (AMD EPYC, Intel Xeon).", "r²SCAN relaxation in our DFT code, 4 runs (158 to 219 atoms): 208 to 723 s each on 16 vCPUs (AMD EPYC, Intel Xeon).", "r²SCAN single point in our DFT code (219 atoms): 3,635 s on 16 vCPUs (AMD EPYC).", "r²SCAN single point in our DFT code, 3 runs (158 to 191 atoms): 164 to 328 s each on 16 vCPUs (AMD EPYC)."]}